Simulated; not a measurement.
{"formula": "Mn4In4Se5S5", "space_group": "Cm", "property": "effective masses", "method": {"name": "r²SCAN+rVV10 without spin–orbit coupling or phonons, as the bare bands' conductivity masses, averaged over each edge's carriers at 300 K", "program": "The DFT code and BoltzTraP2 26.3.1", "known_error": "We have no test on magnets, whose masses depend strongly on the functional."}, "notes": ["The layers lie in the bc plane.", "A carrier's mass is the harmonic mean over directions.", "The distance to the next band is the least at one k-point, among the states within 0.1 eV of the edge.", "A density-of-states mass is that of one band with both spins which would hold as many carriers.", "Spin–orbit coupling on its heavy atoms can change the masses markedly.", "The moments are held in their order, which a real crystal may have lost at 300 K. Another order, even of nearly the same energy, can halve or double a heavy mass.", "Values are capped at 50 mₑ. A heavier mass is only rough, and the interpolation's noise can make it far too light.", "Coordinates of k are in the reciprocal axes of the conventional cell.", "The remaining notes are on the crystal's structure and ground state.", "Without a U, the gap in r²SCAN+rVV10 of a compound with moments on an open d shell can be several times too narrow.", "r²SCAN+rVV10 can choose the wrong magnetic order, or give one to a crystal that really has none."], "caution": "Some of these results are doubtful; see the notes after them.", "structure": {"cell": {"a": 32.745, "b": 3.914, "c": 6.778, "beta": 101.95}, "sites": [["Mn", "2a", 0, 0, 0], ["Mn", "2a", 0.0892, 0, 0.7508], ["Mn", "2a", 0.4994, 0, 0.5045], ["Mn", "2a", 0.5883, 0, 0.2667], ["In", "2a", 0.2081, 0, 0.2109], ["In", "2a", 0.387, 0, 0.0559], ["In", "2a", 0.7037, 0, 0.704], ["In", "2a", 0.8859, 0, 0.5551], ["Se", "2a", 0.1304, 0, 0.1333], ["Se", "2a", 0.2455, 0, 0.9079], ["Se", "2a", 0.3457, 0, 0.3467], ["Se", "2a", 0.7476, 0, 0.4221], ["Se", "2a", 0.8461, 0, 0.85], ["S", "2a", 0.0444, 0, 0.381], ["S", "2a", 0.4614, 0, 0.1307], ["S", "2a", 0.5445, 0, 0.8784], ["S", "2a", 0.6291, 0, 0.6322], ["S", "2a", 0.9605, 0, 0.6296]], "relaxed_in": "r²SCAN+rVV10", "starting_structure": "a calculated one from the Materials Project"}, "values": {"electron_mass_mₑ": 0.19, "electron_masses_by_direction_mₑ": {"along c": 0.18, "along b": 0.18, "normal to the bc plane": 0.24}, "electron_mass_within_layers_mₑ": 0.18, "electron_density_of_states_mass_mₑ": 0.18, "effective_density_of_conduction_states_at_300_K_per_cm3": 2e+18, "conduction_bottom_at": "Γ", "distance_to_the_next_conduction_band_of_its_spin_eV": 0.61, "distance_to_the_conduction_bottom_of_the_other_spin_eV": 0.0, "hole_mass_mₑ": 1.2, "hole_masses_by_direction_mₑ": {"along b": 0.45, "along c": 3.1, "normal to the bc plane": "over 50"}, "hole_mass_within_layers_mₑ": 0.78, "hole_density_of_states_mass_mₑ": 1.3, "effective_density_of_valence_states_at_300_K_per_cm3": 3.7e+19, "valence_top_at": "zone-boundary point k = (1, 0, 0)", "distance_to_the_next_valence_band_of_its_spin_eV": 0.04, "distance_to_the_valence_top_of_the_other_spin_eV": 0.29}, "ground_state": {"method": "r²SCAN+rVV10", "program": "dft", "energy_above_hull_meV_per_atom": 46, "magnetic_order": "ferrimagnetic"}, "notes_on_the_results": {"notes": ["The valence band comes within 0.02 eV of its top at Γ too.", "Holes, whose edge lies at the zone-boundary point k = (1, 0, 0): 0.45 mₑ along b, 3.12 along c and 5300 normal to the bc plane, with a harmonic mean of 1.17. Within the layers the mass runs from 0.45 mₑ along b to 3.12 along c, with a harmonic mean of 0.78. Their band comes within 0.02 eV of that edge at Γ, where the gap counts as direct. Their density-of-states mass, that of one band with both spins which would hold as many carriers as all their valleys do, is 1.29 mₑ. At the edge's own wavevector, the next band of its spin lies 0.10 eV lower. Among the states within 0.1 eV of the edge, that vertical distance falls to about 0.04 eV. The other spin's edge lies about 0.29 eV lower.", "The gap of these bands, 0.56 eV, is well under HSE06's, 1.19, so a light band's mass is probably too light.", "The real crystal may be a metal, without these band edges.", "The remaining notes are on the crystal's structure and ground state.", "Its opposed Mn moments are equal, as in an antiferromagnet, and it counts as ferrimagnetic only because no symmetry relates their sites."]}, "run_times": {"this_property": ["r²SCAN+rVV10 single point with band energies, 6 runs (18 atoms, 100 k-points, spin-polarised): from 38 s (bands at 43 k-points) to 2.0 min (bands at 320 k-points) on 16 vCPUs (AMD EPYC), summing to 9.4 min.", "BoltzTraP2, band interpolation and Boltzmann transport (18 atoms, 7 bands, 526 irreducible k-points): 23 s on 4 vCPUs (AMD EPYC).", "Together these used 2.5 vCPU-hours."]}}